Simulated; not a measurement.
{"formula": "KAs4O6Br", "space_group": "P6/mmm", "property": "Seebeck coefficient against doping and temperature", "of": {"carriers": "electrons"}, "method": {"name": "Boltzmann equation at a constant relaxation time, on r²SCAN's bands with spin–orbit coupling and without rVV10", "program": "The DFT code and BoltzTraP2 26.3.1", "known_error": "In our only tests with gaps over 1 eV in r²SCAN, on three oxides and TiCoSb, whose gaps reach 2.2 eV, it fell short of all 14 measured coefficients, typically by a third. Our checks add no k-points between the lines that a note describes, so a value can occasionally be off by several times what they show, above all where many bands cross near an edge, as in a supercell."}, "notes": ["Each mass is that of one parabolic band with as many electrons and the same conductivity or Seebeck coefficient.", "The values without an axis are for grains of all orientations side by side.", "While one sign of carrier conducts, the coefficient depends on how the relaxation time changes with energy, and not on its length. The second set of values has scattering in proportion to the density of states, which in doped crystals missed measurements by more, nearly always falling short, and sometimes had the wrong sign.", "Doping only moves the Fermi level in the static crystal's bands, which is crude at 10²¹ per cm³. Phonon drag and polarons are left out, and whether the crystal can be so doped or so heated isn't calculated.", "The remaining notes are on the crystal's structure and ground state.", "The gap in r²SCAN+rVV10 is typically 20 to 30% too narrow, by our tests."], "caution": "Some of these results are doubtful; see the notes after them.", "values": {"net_doping_per_cm3": [1e+18, 1e+19, 1e+20, 1e+21], "seebeck_coefficient_microvolt_per_K": {"300 K": [-572, -378, -208, -84], "600 K": [-703, -505, -312, -142], "900 K": [-759, -561, -364, -177]}, "seebeck_coefficient_with_scattering_by_density_of_states_microvolt_per_K": {"300 K": [-446, -253, -102, -40], "600 K": [-590, -393, -210, -87], "900 K": [-673, -475, -283, -127]}, "seebeck_coefficient_by_axis_microvolt_per_K": {"a": {"300 K": [-576, -382, -212, -87], "600 K": [-709, -511, -318, -147], "900 K": [-764, -566, -370, -182]}, "c": {"300 K": [-558, -365, -196, -67], "600 K": [-679, -481, -288, -118], "900 K": [-732, -534, -337, -151]}}, "conductivity_over_relaxation_time_1e18_per_ohm_m_s": {"300 K": [0.031, 0.31, 3.0, 27], "600 K": [0.028, 0.28, 2.8, 26], "900 K": [0.025, 0.25, 2.5, 24]}, "conductivity_over_relaxation_time_by_axis_1e18_per_ohm_m_s": {"a": {"300 K": [0.036, 0.36, 3.6, 33], "600 K": [0.034, 0.34, 3.4, 32], "900 K": [0.032, 0.32, 3.1, 30]}, "c": {"300 K": [0.021, 0.21, 2.0, 15], "600 K": [0.017, 0.17, 1.6, 13], "900 K": [0.013, 0.13, 1.3, 11]}}, "fermi_level_above_the_conduction_band_bottom_eV": {"300 K": [-0.09, -0.03, 0.04, 0.17], "600 K": [-0.26, -0.14, -0.02, 0.14], "900 K": [-0.46, -0.28, -0.1, 0.11]}, "conductivity_mass_in_electron_masses": {"300 K": [0.9, 0.9, 0.93, 1.0], "600 K": [1.0, 1.0, 1.0, 1.1], "900 K": [1.1, 1.1, 1.1, 1.2]}, "seebeck_mass_in_electron_masses": {"300 K": [1.8, 1.9, 2.2, 2.9], "600 K": [2.5, 2.5, 2.6, 2.8], "900 K": [2.6, 2.6, 2.6, 2.6]}, "highest_power_factor_over_relaxation_time_1e10_W_per_m_K2_s": {"300 K": 19, "600 K": 52, "900 K": 74}, "doping_at_that_power_factor_per_cm3": {"300 K": 7e+20, "600 K": 1e+21, "900 K": 1e+21}, "seebeck_coefficient_at_that_power_factor_microvolt_per_K": {"300 K": -97, "600 K": -142, "900 K": -177}, "with_a_coefficient_of_at_least_100_microvolt_per_K": {"highest_power_factor_over_relaxation_time_1e10_W_per_m_K2_s": {"300 K": 19}, "doping_at_that_power_factor_per_cm3": {"300 K": 7e+20}, "seebeck_coefficient_at_that_power_factor_microvolt_per_K": {"300 K": -100}}, "gap_of_these_bands_eV": 3.63}, "structure": {"cell": {"a": 5.252, "c": 8.805}, "sites": [["K", "1a", 0, 0, 0], ["As", "4h", "1/3", "2/3", 0.2908], ["O", "6i", 0.5, 0, 0.1799], ["Br", "1b", 0, 0, 0.5]], "relaxed_in": "r²SCAN+rVV10", "starting_structure": "a measured one from the Crystallography Open Database"}, "ground_state": {"method": "r²SCAN+rVV10", "program": "dft", "energy_above_hull_meV_per_atom": 0, "magnetic_order": "none"}, "notes_on_the_results": {"notes": ["The bands have a gap of 3.63 eV, against a gap of 3.69 eV without spin–orbit coupling.", "Within 0.3 eV of their bottom, the conduction bands have minima at Γ (one valley), at Γ (one valley, 0.04 eV higher), at K (2 valleys, 0.05 eV higher) and at Γ (one valley, 0.09 eV higher). Valleys with a barrier of under 15 meV between them count as one. Where two bands cross, the interpolation can make the crossing look like a valley.", "The sums count the calculated bands' states within 1.2 eV of the band edges, with BoltzTraP2's limit on the Fermi function's argument (fd._FD_XMAX) set to 60. For the second set, our script finds the mean squared velocity at each energy in bins of 0.005 meV, on up to eight randomly shifted k-meshes.", "BoltzTraP2 interpolated the bands from 220 k-points that symmetry leaves distinct, and misses further points near the edges by about 1 meV. The crystal's lattice planes lie up to 8.8 Å apart, so each k-point near a band edge was put on a line of 20 across the zone, at right angles to those planes. As a check, the sums were repeated with lines of half as many, and with a Fourier series that is smoother from one line to the next, each time with other random shifts. That changes the given tables of Seebeck coefficients and conductivities by 1% or less, with a coefficient's size taken as at least 86 μV/K and at most 500.", "The highest power factor is sought among the dopings of 10¹⁷ to 10²¹ per cm³ that give the coefficient the carriers' own sign, and leave the Fermi level within 0.5 eV of the gap. At 600 and 900 K it is still rising at one of those limits. At 300 K its coefficient is under 100 μV/K in size, so the carriers' own conduction of heat would leave a poor thermoelectric."]}, "run_times": {"this_property": ["r²SCAN single point, 2 runs (12 atoms): 6 s (75 k-points) and 7 s (245 k-points) on 4 vCPUs (AMD EPYC).", "r²SCAN single point with band energies, 2 runs (12 atoms, 75 k-points): 9 s (bands at 49 k-points) and 10 s (bands at 32 k-points) on 4 vCPUs (AMD EPYC).", "r²SCAN+SOC single point with band energies, 2 runs (12 atoms, 75 k-points): 9 s (bands at 24 k-points) and 29 s (bands at 100 k-points) on 16 vCPUs (Intel Xeon).", "r²SCAN+SOC single point with band energies (12 atoms, 75 k-points, bands at 142 k-points): 1.9 min on 4 vCPUs (Intel Xeon).", "BoltzTraP2, band interpolation and Boltzmann transport, 3 runs (12 atoms, 9 bands): from 17 s (120 irreducible k-points) to 21 s (220 irreducible k-points) on 4 vCPUs (AMD EPYC), summing to 56 s.", "BoltzTraP2, band interpolation and search for valleys (12 atoms, 9 bands, 84 irreducible k-points): 2 s on 4 vCPUs (AMD EPYC).", "Together these used 24 vCPU-minutes."]}}